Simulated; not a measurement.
{"formula": "TiSi2", "space_group": "Fddd", "property": "orbital make-up of the electronic states", "method": {"name": "r²SCAN, with Löwdin's projections of the states", "program": "our DFT code", "known_error": "In our tests on 61 crystals, our DFT code and VASP agreed within 0.05 eV on a centre and 1 point on a share nine times in ten, but another choice of orbitals often changes a share by 10 to 60% of itself, and typically moves a centre by 0.1 eV, or by 0.3 for an early metal's d and 0.7 for a metal's p."}, "notes": ["Our DFT code projects the states on free atoms' orbitals, made orthogonal by Löwdin's method, and our own script averages over energy, so counts and shares are approximate.", "A shell's centre is the mean energy of the middle 80% of its filled states, over all its element's atoms, and its marks are the means around their 10% and 90% points. Its count includes its share of the bonds, so a formally empty shell has one too.", "Energies are from the Fermi level, and states are counted down to −17 eV. A shell may have gaps between its marks, so its centre is a mean and needn't be a level. Weight in a distant band can pull a mark far out, and the centre too.", "Densities of states are of both spins, and are converged to about 5%, except beside narrow peaks and in dips. Those at the Fermi level are averaged over about 0.1 eV, so beside a steep edge they take in its tail.", "The rest of the states lies in shells that aren't named, such as most elements' outer s, or in no orbital, as between the atoms. Most metals' empty p shells aren't projected on, so their neighbours' counts and shares take in part of that weight.", "The remaining notes are on the crystal's structure and ground state.", "A real form can lie above another if it is made at high pressure or temperature. DFT can also misrank two forms, as r²SCAN puts rutile above anatase, and hcp Co above bcc."], "structure": {"origin_choice": 2, "cell": {"a": 4.779, "b": 8.24, "c": 8.514}, "sites": [["Ti", "8a", 0.125, 0.125, 0.125], ["Si", "16f", 0.125, 0.4624, 0.125]], "relaxed_in": "r²SCAN", "starting_structure": "a measured one from the Crystallography Open Database"}, "values": {"filled_shells": {"Ti 3d": {"electrons_per_atom": 3.2, "centre_eV": -1.9, "lower_mark_eV": -6.0, "upper_mark_eV": -0.4}, "Si 3p": {"electrons_per_atom": 2.8, "centre_eV": -4.0, "lower_mark_eV": -9.3, "upper_mark_eV": -1.1}}, "states_at_the_fermi_level_per_eV_per_atom": 0.35, "mean_states_per_eV_per_atom_in_ranges_from_the_fermi_level": {"−1.5 to 0 eV": 0.59, "−0.3 to 0 eV": 0.39, "0 to 0.3 eV": 0.29, "0 to 1.5 eV": 0.37}, "shares_at_the_fermi_level_percent": {"Ti 3d": 69, "Si 3p": 23, "the rest": 8}, "states_at_the_fermi_level_per_eV_per_atom_of_its_element": {"Ti 3d": 0.73, "Si 3p": 0.12}}, "ground_state": {"method": "r²SCAN", "program": "our DFT code", "energy_above_hull_meV_per_atom": 23, "magnetic_order": "none"}, "notes_on_the_results": {"notes": ["Within 1.5 eV of the Fermi level the density of states, per eV and atom and averaged over about 0.1 eV, is highest (0.88) at −1.15 eV. Within 1.5 eV of the Fermi level it is lowest (0.21) at +0.45 eV.", "The remaining notes are on the crystal's structure and ground state.", "The crystal lies 23 meV per atom above another structure of this formula, one from the Materials Project in space group Cmcm."]}, "run_times": {"this_property": ["Our DFT code, r²SCAN single point with density of states (6 atoms, 10×10×10 k-mesh, 18×18×18 k-mesh for the density of states): 18 s on 16 vCPUs (Intel Xeon)."]}}